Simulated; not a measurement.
{"material": "amorphous Hf₆₄Si₂₀Zr₁₆ oxynitride with 12% N", "family": "amorphous high-κ oxides", "design": {"base": "Hf", "second": "Zr", "second_percent": 16, "third": "Si", "third_percent": 20, "fourth": null, "fourth_percent": 0, "nitrogen": 12}, "nominal_atomic_percent": {"Hf": 22.17, "N": 7.84, "O": 57.52, "Si": 6.93, "Zr": 5.54}, "method": "The learned potential PET-MAD-S 1.6 cooled 6 melts of about 102 atoms (starting temperature 4300 to 4500 K) at 94 to 99 K/ps, with its pressure corrected to DFT's, to 45% of their starting temperature, and then to 300 K in a few ps. r²SCAN+rVV10 then relaxed each glass's atoms and volume at 0 K. Springs kept the hot anions from pairing. So fast a quench leaves more disorder than a real glass has, and the composition may really crystallise or unmix. VASP then calculated the cells in r²SCAN+rVV10 at one k-point, without spin. A cell counts as relaxed if no force is over 0.15 eV/Å. A learned potential proposes how the ions follow a strain or a field, and directions in which it slides are pinned. That can leave one cell's modulus a fifth too high. The moduli are Voigt's averages, an upper bound. Neighbours are counted within 1.32 times the cation's usual distance to its three nearest anions, and their means are over the cations. The mean bond length averages each kind of bond's median. The formation energy is from the elements' crystals and molecules, whose runs had their own cutoff and k-meshes, with no correction. The electrons' responses are plain r²SCAN's. The spectrum is of independent electrons on a finer mesh, with the empty bands raised by HSE06's shift. Tauc's line is fitted where α is 30,000 to 200,000 per cm, and no gap is given where it ends well below the cells' lowest transitions. The index is at 633 nm, from ε∞ in a finite field, with that spectrum's dispersion.", "check_against_measurements": {"summary": "Against measurements on dense films and bulk glasses of oxides and oxynitrides, this method's mean error, and its root-mean-square error in a change, were: density 1% low and 5% (45 cases); Young's modulus 18% low and 21% (29 cases); index 1% high and 3% (34 cases); dielectric constant κ 3% low and 37% (76 cases); Tauc gap 13% low and 23% (31 cases, and 1 with no value). Over amorphous materials of all sorts, they were 1% high and 2% for 50 bond lengths, and 1% high and 13% for 53 coordination numbers. No formation energy or thermal conductivity was compared.", "properties": {"density": {"bar": "met", "least_change_taken_as_resolved": "12%"}, "Young's modulus": {"bar": "missed, with an error in a change of 21% (23% among films), against a bar of 11% and 64% for predicting no change", "least_change_taken_as_resolved": "26%"}, "refractive index": {"bar": "missed, with an error in a change of 4.1% among films, against a bar of 3.5% and 19% for predicting no change", "least_change_taken_as_resolved": "7%"}, "dielectric constant κ": {"bar": "missed, with an error in a change of 37% (45% among films), against a bar of 15% and 90% for predicting no change", "least_change_taken_as_resolved": "57%"}, "Tauc gap": {"bar": "missed, with an error in a change of 23%, against a bar of 9% and 39% for predicting no change", "least_change_taken_as_resolved": "26%"}, "mean bond length": {"bar": "missed, with an error in a change of 2.7% among films, against a bar of 2% and 22% for predicting no change", "least_change_taken_as_resolved": "4%"}, "mean coordination number": {"bar": "missed, with an error in a change of 13% (15% among films), against a bar of 10% and 69% for predicting no change", "least_change_taken_as_resolved": "17%"}}}, "density_g_per_cm3": {"mean": 7.583, "standard_error": 0.062, "cells": 6}, "youngs_modulus_gpa": {"mean": 130.679, "standard_error": 4.153, "cells": 6}, "refractive_index": {"mean": 2.091, "standard_error": 0.007, "cells": 4}, "static_dielectric_constant": {"mean": 16.818, "standard_error": 0.527, "cells": 4}, "tauc_gap_ev": {"mean": 4.234, "standard_error": 0.198, "cells": 4}, "mean_coordination": {"mean": 5.791, "standard_error": 0.041, "cells": 6}, "mean_bond_length_angstrom": {"mean": 2.054, "standard_error": 0.002, "cells": 6}, "formation_energy_ev_per_atom": {"mean": -3.284, "standard_error": 0.007, "cells": 6}, "reuss_lower_bound_on_youngs_modulus_gpa": 117.288, "neighbours": {"Hf": {"N": {"number": 0.822, "median_distance_angstrom": 2.113}, "O": {"number": 5.4, "median_distance_angstrom": 2.113}}, "N": {"Hf": {"number": 2.312, "median_distance_angstrom": 2.113}, "Si": {"number": 0.646, "median_distance_angstrom": 1.702}, "Zr": {"number": 0.604, "median_distance_angstrom": 2.14}}, "O": {"Hf": {"number": 2.083, "median_distance_angstrom": 2.113}, "Si": {"number": 0.4, "median_distance_angstrom": 1.643}, "Zr": {"number": 0.52, "median_distance_angstrom": 2.14}}, "Si": {"N": {"number": 0.738, "median_distance_angstrom": 1.702}, "O": {"number": 3.333, "median_distance_angstrom": 1.643}}, "Zr": {"N": {"number": 0.853, "median_distance_angstrom": 2.14}, "O": {"number": 5.353, "median_distance_angstrom": 2.14}}}, "spectrum": {"note": "Near and below the gap it includes the defect states that so fast a quench leaves.", "photon_energy_ev": [3.2, 3.7, 4.2, 4.7, 5.2, 5.7, 6.2, 6.7, 7.2], "epsilon_2": [0.0, 0.012, 0.046, 0.223, 0.558, 1.244, 2.268, 3.283, 4.101]}, "notes_on_the_results": {"remarks": ["HSE06's highest filled and lowest empty levels at Γ, which may be a defect's, lie 4.57, 3.67, 4.43, 4.15 eV apart in the cells. It puts the six levels on each side of the gap 0.96 eV further apart, on average, than r²SCAN does.", "Tauc's line is fitted to the cells' mean r²SCAN spectrum of independent electrons, raised by that much, where α is 30,000 to 200,000 cm⁻¹. α first reaches 10,000 cm⁻¹ at 4.35 eV and 100,000 cm⁻¹ at 5.45 eV.", "The cells' own indices are 2.081, 2.092, 2.080, 2.112, and those cells' mean density is 7.589 g/cm³."]}, "run_times": ["melt and quench on the learned potential PET-MAD-S 1.6 (with VASP's single points, to correct its pressure), 6 runs (101 to 104 atoms): 4,909 to 7,482 s each on 4 vCPUs (AMD EPYC).", "r²SCAN+rVV10 relaxation in VASP, 6 runs (101 to 104 atoms): 464 to 1,218 s each on 16 vCPUs (AMD EPYC, Intel Xeon).", "r²SCAN response to a field in VASP, 4 runs (101 atoms): 1,253 to 2,222 s each on 16 vCPUs (AMD EPYC).", "r²SCAN+rVV10 force constants in VASP, 4 runs (101 atoms): 507 to 904 s each on 16 vCPUs (AMD EPYC, Intel Xeon).", "r²SCAN+rVV10 elastic constants in VASP, 6 runs (101 to 104 atoms): 800 to 1,381 s each on 16 vCPUs (AMD EPYC, Intel Xeon).", "HSE06 levels in VASP, 4 runs (101 atoms): 182 to 347 s each on 16 vCPUs (AMD EPYC).", "r²SCAN optical spectrum in VASP, 4 runs (101 atoms): 471 to 1,049 s each on 16 vCPUs (AMD EPYC, Intel Xeon)."]}